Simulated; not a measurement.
{"formula": "C6H7BrO4", "space_group": "P2_1", "property": "effective masses", "method": {"name": "r²SCAN+rVV10 without spin–orbit coupling or phonons, as the bare bands' conductivity masses, averaged over each edge's carriers at 300 K", "program": "The DFT code and BoltzTraP2 26.3.1"}, "notes": ["A carrier's mass is the harmonic mean over directions.", "The distance to the next band is the least at one k-point, among the states within 0.1 eV of the edge.", "Values are capped at 50 mₑ. A heavier mass is only rough, and the interpolation's noise can make it far too light.", "Coordinates of k are in the reciprocal axes of the conventional cell.", "The remaining notes are on the crystal's structure and ground state.", "In a crystal of molecules, the gap in r²SCAN+rVV10 was typically 35 to 45% narrower than by G₀W₀ in our tests."], "caution": "The crystal's structure or ground state is in some doubt; see the notes after the results.", "structure": {"cell": {"a": 8.215, "b": 5.181, "c": 8.764, "beta": 101.58}, "sites": [["C", "2a", 0.0196, 0, 0.3117], ["C", "2a", 0.0293, 0.7758, 0.7272], ["C", "2a", 0.153, 0.2817, 0.0909], ["C", "2a", 0.2099, 0.824, 0.7281], ["C", "2a", 0.2577, 0.0922, 0.2032], ["C", "2a", 0.3812, 0.9436, 0.1332], ["H", "2a", 0.048, 0.3981, 0.3603], ["H", "2a", 0.2296, 0.8035, 0.6095], ["H", "2a", 0.2425, 1.0199, 0.7677], ["H", "2a", 0.2877, 0.6839, 0.8012], ["H", "2a", 0.3126, 0.8051, 0.0507], ["H", "2a", 0.4499, 0.0737, 0.0721], ["H", "2a", 0.4662, 0.8397, 0.2238], ["O", "2a", 0.007, 0.348, 0.1222], ["O", "2a", 0.0522, 0.3542, 0.6188], ["O", "2a", 0.1611, 0.9163, 0.2677], ["O", "2a", 0.1978, 0.3634, 0.9771], ["Br", "2a", 0.3841, 0.3224, 0.3736]], "relaxed_in": "r²SCAN+rVV10", "starting_structure": "a measured one from the Crystallography Open Database"}, "values": {"electron_mass_mₑ": 12, "electron_masses_by_direction_mₑ": {"along b": 5.5, "at 3° from [101]": 19, "along [10−1]": "over 50"}, "electron_density_of_states_mass_mₑ": 16, "effective_density_of_conduction_states_at_300_K_per_cm3": 1.6e+21, "conduction_bottom_at": "near k = (0.06, 0.39, 0.39)", "distance_to_the_next_conduction_band_eV": 0.0, "hole_mass_mₑ": 6.3, "hole_masses_by_direction_mₑ": {"along b": 3.0, "at 15° from a": 8.1, "at 15° from the normal to the ab plane": "over 50"}, "hole_density_of_states_mass_mₑ": 8.2, "effective_density_of_valence_states_at_300_K_per_cm3": 5.9e+20, "valence_top_at": "zone-boundary point k = (0.5, 0, 0)", "distance_to_the_next_valence_band_eV": 0.0}, "ground_state": {"method": "r²SCAN+rVV10", "program": "dft", "energy_above_hull_meV_per_atom": 237, "magnetic_order": "none"}, "notes_on_the_results": {"notes": ["Electrons, whose edge lies at a point near k = (0.06, 0.39, 0.39): 5.53 mₑ along b, 19.3 at 3° from [101] and 96 along [10−1], with a harmonic mean of 12.3. Their density-of-states mass, with all bands and valleys, is 15.9 mₑ. At the edge's own wavevector, the next band lies 0.09 eV higher. Among the states within 0.1 eV of the edge, that vertical distance falls to zero.", "Holes, whose edge lies at the zone-boundary point k = (0.5, 0, 0): 2.98 mₑ along b, 8.09 at 15° from a and 58 at 15° from the normal to the ab plane, with a harmonic mean of 6.30. Their density-of-states mass, with all bands and valleys, is 8.23 mₑ. At the edge's own wavevector, the next band lies 0.05 eV lower. Among the states within 0.1 eV of the edge, that vertical distance falls to zero.", "The remaining notes are on the crystal's structure and ground state.", "Its volume ends 6% smaller than in the measured structure from which it began. The calculation leaves out thermal and zero-point expansion.", "Another structure of this formula, a measured one (COD 7114917) in space group P-1, made of separate C₆H₇O₄Br molecules whose atoms are bonded differently, lies 7 meV per atom below the crystal."], "on_the_method": {"known_error": "We have no test on crystals of molecules or on bands as narrow as its electrons' and holes', whose masses depend strongly on the functional, and whose real carriers often hop as small polarons."}}, "run_times": {"this_property": ["r²SCAN+rVV10 single point with band energies, 6 runs (36 atoms, 32 k-points): from 6 s (bands at 2 k-points) to 82 s (bands at 320 k-points) on 16 vCPUs (Intel Xeon), summing to 3.4 min.", "BoltzTraP2, band interpolation and Boltzmann transport (36 atoms, 7 bands, 445 irreducible k-points): 4 s on 4 vCPUs (AMD EPYC).", "Together these used 55 vCPU-minutes."]}}